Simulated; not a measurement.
{"formula": "KAg3Se2", "space_group": "C2/m", "property": "band gap under pressure", "method": {"name": "r²SCAN, from cells of slightly less and more volume with the shape and atoms relaxed, at 0 K", "program": "dft", "known_error": "In our tests of r²SCAN on nine mostly stiff crystals without moments, the gap's dE/d ln V was on average 1.0 eV from the measured one and its dE/dP 7 meV per GPa, though a soft crystal's error per GPa can be many times that."}, "notes": ["The remaining notes are on the crystal's structure and ground state.", "r²SCAN puts Cu's and Ag's filled d levels too high, so such a compound's gap is typically 0.6 to 1.1 eV too narrow, and can close."], "caution": "Some of these results are doubtful; see the notes after them.", "values": {"gap_slope_with_pressure_meV_per_GPa": -6.8, "gap_slope_with_log_volume_eV": 0.22, "least_direct_gap_slope_with_log_volume_eV": -0.63, "hydrostatic_bulk_modulus_GPa": 32.1}, "structure": {"cell": {"a": 16.548, "b": 4.363, "c": 8.874, "beta": 115.11}, "sites": [["K", "4i", 0.1347, 0, 0.0493], ["Ag", "4i", 0.0574, 0, 0.4048], ["Ag", "4i", 0.3123, 0, 0.563], ["Ag", "4i", 0.4074, 0, 0.3539], ["Se", "4i", 0.2037, 0, 0.7089], ["Se", "4i", 0.4843, 0, 0.79]], "relaxed_in": "r²SCAN", "starting_structure": "a measured one from the Crystallography Open Database"}, "ground_state": {"method": "r²SCAN", "program": "dft", "energy_above_hull_meV_per_atom": 0, "band_gap_eV": 0.31, "magnetic_order": "none"}, "notes_on_the_results": {"notes": ["With 1% less and more volume (steps of 0.01 in ln V), and the shape and atoms relaxed, the pressure changes by +0.33 and −0.31 GPa, which is a bulk modulus of 32.1 GPa. Each 1% of volume changes a by 0.23%, b by 0.22% and c by 0.57%, and the angles too.", "The r²SCAN gap changes by −2 meV when squeezed and by +2 meV when stretched, so dE/d ln V is 0.22 eV and dE/dP is −6.8 meV per GPa.", "The least direct gap changes by +6 meV when squeezed and by −6 meV when stretched, so its dE/d ln V is −0.63 eV and its dE/dP is 19.6 meV per GPa.", "A slope of under 1 eV in the volume is within the method's error, so even its sign is unsure.", "The remaining notes are on the crystal's structure and ground state.", "Learned potentials relaxed some other structures of this formula and put them higher, and DFT didn't calculate them, so one may still be lower."]}, "run_times": {"this_property": ["r²SCAN relaxation in a fixed cell, 9 runs (12 atoms, 144 k-points): from 9 s (1 step) to 23 s (5 steps) on 16 vCPUs (AMD EPYC), summing to 2.4 min.", "r²SCAN single point with band energies, 3 runs (12 atoms, 80 k-points): from 8 s (bands at 40 k-points) to 10 s (bands at 46 k-points) on 16 vCPUs (AMD EPYC), summing to 27 s.", "Together these used 46 vCPU-minutes."]}}